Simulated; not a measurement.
{"formula": "Pd2TiSn", "space_group": "Fm-3m", "property": "relaxed structure and ground state", "method": {"name": "r²SCAN+D4", "program": "dft", "in_general": "The crystal is relaxed with density functional theory in a plane-wave PAW code, using r²SCAN+D4, with spin. That is r²SCAN, a meta-GGA functional, with the D4 correction for dispersion forces. DFT starts from a learned potential's guess (PET-MAD or PET-OMat) where that lies near the starting structure, and from the starting structure too where the guess goes far. A few collinear magnetic orders are tried wherever a moment survives, and the relaxation keeps the starting symmetry unless such an order lowers it. All this is at 0 K, for perfectly ordered crystals, without zero-point energy, spin–orbit coupling or a Hubbard U. D4 adds an attraction between pairs of atoms, whose strength goes by their elements, their numbers of neighbours and their estimated charges, and a term for triples. For many elements the pairs' strength can change abruptly with the number of neighbours, which put steps of up to 40 meV per atom in the energies of their measured crystals as we scaled the cells. Such steps turned up with Be, Na, Mg, K, Ca, Cr, Mn, Fe, Co, Ni, Rb, Sr, Tc, Ru, Pd, In, Sn, Cs, Ba, Eu, Re, Os, Tl and Pb, though seldom with some of them. Smaller ones, of up to about 7 meV per atom, also turned up with some of the other elements, most often Mo and W.", "caveats": ["Grey tin, the reference for Sn, really lies about 0.02 eV per atom below white tin, the metal (Mehl et al., arXiv:2010.07168), and r²SCAN makes that 0.13. So a metal's formation energy can be about 0.1 eV too high for each Sn atom, as our fit to measured intermetallics also finds, with a wide scatter. That changes its energy above competing phases only as far as elemental Sn is one of those competing phases."]}, "notes": ["Grey tin, the reference for Sn, really lies about 0.02 eV per atom below white tin, the metal (Mehl et al., arXiv:2010.07168), and r²SCAN makes that 0.13. So a metal's formation energy can be about 0.1 eV too high for each Sn atom, as our fit to measured intermetallics also finds, with a wide scatter. That changes its energy above competing phases only as far as elemental Sn is one of those competing phases.", "The dispersion term of r²SCAN+D4 can change abruptly with an atom's number of neighbours. As we scaled measured crystals' cells, this put steps of up to 23 meV per atom in the energies of some with Pd, and of up to 7 meV per atom in the energies of some with Sn. We didn't check this crystal or its elements' references for such a step. One could make its cell and energy wrong."], "structure": {"cell": {"a": 6.401}, "sites": [["Pd", "8c", 0.25, 0.25, 0.25], ["Ti", "4a", 0, 0, 0], ["Sn", "4b", 0.5, 0.5, 0.5]], "relaxed_in": "r²SCAN+D4", "starting_structure": "a calculated one from the Materials Cloud three-dimensional crystals database, as copied in the data set Massive Atomic Diversity", "before_relaxation": {"space_group": "Fm-3m", "cell": {"a": 6.374}, "sites": [["Pd", "8c", 0.25, 0.25, 0.25], ["Ti", "4a", 0, 0, 0], ["Sn", "4b", 0.5, 0.5, 0.5]]}}, "values": {"volume_Å3_per_atom": 16.39, "density_g_per_cm3": 9.61, "formation_energy_eV_per_atom": -0.626, "band_gap_eV": 0.0, "magnetic_order": "none"}, "notes_on_the_results": {"notes": ["Relaxed Pd₂TiSn: space group Fm-3m, 4 atoms in the primitive cell, 16.39 Å³ per atom, 9.61 g/cm³", "Neighbours: Pd has 4 Ti at 2.77 Å, 4 Sn at 2.77 Å and 6 Pd at 3.20 Å. Ti has 8 Pd at 2.77 Å and 6 Sn at 3.20 Å. Sn has 8 Pd at 2.77 Å and 6 Ti at 3.20 Å.", "Formation energy: −0.626 eV per atom, from fcc Pd (space group Fm-3m, ferromagnetic in r²SCAN+D4, unlike the real metal; the moments lower it by about 10 meV per atom), ω-Ti (space group P6/mmm; r²SCAN+D4 puts this form 18 meV per atom lower than hcp Ti) and grey Sn (space group Fd-3m).", "Magnetism: no moments. No lower state came from starting with parallel or opposed spins.", "Band gap (r²SCAN+D4): none, so it is a metal. The density of states at the Fermi level, averaged over about 0.1 eV, is 0.57 per eV per atom."]}, "run_times": {"this_calculation": ["r²SCAN+D4 single point, 7 runs: from 3 s (4 atoms, 5×5×5 k-mesh, spin-polarised) to 21 s (8 atoms, 256 k-points, spin-polarised, light settings) on 4 vCPUs, summing to 69 s.", "r²SCAN+D4 relaxation, 2 runs (4 atoms): 4 s (8×8×8 k-mesh, 5 steps) and 7 s (15×15×15 k-mesh, 3 steps) on 4 vCPUs (AMD EPYC).", "r²SCAN+D4 single point with band energies (4 atoms, 9×9×9 k-mesh, bands at 132 k-points): 10 s on 4 vCPUs (AMD EPYC).", "Together these used 6.0 vCPU-minutes."]}}